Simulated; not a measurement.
{"formula": "Ba3Sr2Ca4", "space_group": "C2/m", "property": "magnetic moments under pressure", "method": {"name": "r²SCAN, from cells of slightly less and more volume with the shape and atoms relaxed, at 0 K", "program": "dft", "known_error": "In our tests of r²SCAN on three strongly magnetic metals, the net moment's fall with pressure was within 12% of the measured one in two of them, but three times too small in YFe₂, and in 29 crystals whose d ln m/d ln V was 1 or more, another meta-GGA found no magnetic order in half, and typically differed by a factor of two in the rest."}, "caution": "The crystal's structure or ground state is in some doubt; see the notes after the results.", "values": {"log_moment_slope_with_log_volume": -0.35, "hydrostatic_bulk_modulus_GPa": 12.1}, "structure": {"cell": {"a": 22.042, "b": 4.245, "c": 10.649, "beta": 104.5}, "sites": [["Ba", "2a", 0, 0, 0], ["Ba", "4i", 0.0773, 0, 0.6666], ["Sr", "4i", 0.3275, 0, 0.9829], ["Ca", "4i", 0.2565, 0, 0.3453], ["Ca", "4i", 0.3992, 0, 0.6591]], "relaxed_in": "r²SCAN", "starting_structure": "a calculated one from the Alexandria database"}, "ground_state": {"method": "r²SCAN", "program": "dft", "energy_above_hull_meV_per_atom": 16, "magnetic_order": "ferromagnetic"}, "notes_on_the_results": {"notes": ["With 2% less and more volume (steps of 0.02 in ln V), and the shape and atoms relaxed, in the same magnetic order, the pressure changes by +0.25 and −0.23 GPa, which is a bulk modulus of 12.1 GPa. Each 1% of volume changes a by 0.26%, b by 0.38% and c by 0.39%, and the angles too.", "The integral of the spin density's size, which is 0.62 μB per atom, changes by +0.71% when squeezed and by −0.70% when stretched, so d ln m/d ln V is −0.35. The net moment changes by +0.037 and −0.037 μB per formula unit.", "The remaining notes are on the crystal's structure and ground state.", "The crystal's relaxation moved far from the starting structure.", "DFT often gives a metal weak moments that the real one lacks, so this one's may not be real."]}, "run_times": {"this_property": ["r²SCAN relaxation in a fixed cell, 9 runs (9 atoms, 192 k-points, spin-polarised): from 56 s (2 steps) to 2.3 min (3 steps) on 16 vCPUs (AMD EPYC), summing to 13 min."]}}